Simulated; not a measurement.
{"series": "Interstitial Ti at the perfect screw dislocation (glide set) in diamond-cubic elements", "what_changes": "the host", "about": "These values are gathered from the members' own records, and the series may have further members that aren't given here. A pair of members is compared in the methods that have both. The methods disagree on it if two put it in opposite orders, each by more than any stated margin, and it's otherwise too close to tell if one is within that margin. Signs are counted likewise. A percentage is null where the mean size is within the margin. Agreement between methods doesn't show that they're right.", "quantities": [{"quantity": "the binding energy at the best place found, with the Fermi level at mid-gap unless a note says otherwise, in eV (positive for attraction)", "methods_and_checks": ["Plane-wave PAW DFT, on periodic arrays of dislocations 1 to 4 nm apart. r²SCAN relaxed the structures, and the other methods are single points. This kind of calculation missed its small check against measurements. In Si, r²SCAN binds neutral O 44% and neutral B 90% more strongly than measured, and neutral Au 53% more weakly, though measurements average over sites. A weaker check of sites, mostly against images of nitride alloys, passed with 9 of 10: in eight cases in GaN, AlN and diamond (four from one experiment) r²SCAN puts the solute on the observed side of the core, as its size alone would, and in GaN it picks the dislocation that gathers more Al, but not the one that gathers more Mg. Binding energies in other hosts, and the charge levels, are unchecked."], "members": [{"member": "Si", "note": "Its charge is +1 at the core and +1 in the perfect crystal.", "r²SCAN": 0.49, "HSE06": 0.43, "dielectric-dependent r²SCAN hybrid": 0.42}, {"member": "Ge", "note": "Its charge is −1 at the core and +1 in the perfect crystal. Its Fermi level is 48% of the way up the gap. In r²SCAN the clean cell would itself take up charge at that Fermi level, so the neutral line isn't the true reference there. Its record lists other doubts.", "r²SCAN": 1.2, "HSE06": 1.07, "dielectric-dependent r²SCAN hybrid": 1.14}], "agreement": {"margin": 0.03, "all methods": {"on_each_member's_sign": {"agree": 2, "disagree": 0}, "on_each_pair's_order": {"agree": 1, "disagree": 0}}, "HSE06 against r²SCAN": {"on_each_member's_sign": {"agree": 2, "disagree": 0}, "on_each_pair's_order": {"agree": 1, "disagree": 0}, "mean_difference": -0.095, "mean_absolute_difference_as_percent_of_the_mean_size": 11.2, "mean_absolute_difference_in_changes_between_members_as_percent_of_their_mean_size": 9.9}, "dielectric-dependent r²SCAN hybrid against r²SCAN": {"on_each_member's_sign": {"agree": 2, "disagree": 0}, "on_each_pair's_order": {"agree": 1, "disagree": 0}, "mean_difference": -0.065, "mean_absolute_difference_as_percent_of_the_mean_size": 7.7, "mean_absolute_difference_in_changes_between_members_as_percent_of_their_mean_size": 1.4}}}]}